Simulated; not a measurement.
{"formula": "K2LiGaF6", "space_group": "Fm-3m", "property": "band gap", "method": {"name": "HSE06, without phonons or spin–orbit coupling, but for the values that name the coupling", "program": "dft"}, "structure": {"cell": {"a": 7.926}, "sites": [["K", "8c", 0.25, 0.25, 0.25], ["Li", "4a", 0, 0, 0], ["Ga", "4b", 0.5, 0.5, 0.5], ["F", "24e", 0.2604, 0, 0]], "relaxed_in": "r²SCAN", "starting_structure": "a calculated one from the Materials Project"}, "values": {"band_gap_eV": 9.03, "gap_type": "direct", "valence_top_at": "Γ", "conduction_bottom_at": "Γ", "least_direct_gap_eV": 9.03, "band_gap_with_spin_orbit_eV": 9.02}, "ground_state": {"method": "r²SCAN", "program": "dft", "energy_above_hull_meV_per_atom": 0, "band_gap_eV": 7.59, "magnetic_order": "none"}, "notes_on_the_results": {"notes": ["The gap with spin–orbit coupling is HSE06's, less the 0.01 eV that the coupling takes from the gap in r²SCAN on this structure."], "on_the_method": {"known_error": "In our tests on 19 halides to which it gave over 6 eV, HSE06 was 2 eV narrower than the measured gap on average."}}, "run_times": {"this_property": ["HSE06 single point (10 atoms, 4×4×4 k-mesh): 18 s on 16 vCPUs (Intel Xeon).", "r²SCAN+SOC single point with band energies (10 atoms, 4×4×4 k-mesh, with a search for the band edges over many further k-points): 5 s on 16 vCPUs (Intel Xeon).", "Together these used 6.1 vCPU-minutes.", "Of these, the runs added for a study of the band edges with spin–orbit coupling (methods run: r²SCAN+SOC) used 80 vCPU-seconds.", "A calculation may also rest on runs that weren't added for it."]}}